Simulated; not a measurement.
{"formula": "Ba3W2O9", "space_group": "R-3c", "property": "point defect", "of": {"defect": "interstitial O"}, "method": {"name": "r²SCAN supercell at one k-point, searched from several starting structures in PBEsol, relaxed in VASP, given its energies by single points in our DFT code, corrected for its size, and set against HSE06's band edges", "program": "VASP 6.6.1 for the supercells' structures, with our DFT code for their energies, our DFT code for the band edges and the permittivity, and pydefect 0.10.1 for the correction", "known_error": "This sort of defect wasn't checked systematically, but donors' levels deeper than 0.1 eV were 0.4 eV from measured ones on average, and anion vacancies' 0.6 eV; formation energies were 0.5 eV off for Schottky and Frenkel pairs, nearly all in halides, and a like calculation of neutral oxygen vacancies was 0.8 eV off. All those tests but the oxygen vacancies' had VASP's energies for the supercells, and not our DFT code's. The cells weren't relaxed again in our DFT code, which would usually change the energies only slightly. A capture's relaxation and emission peak are more sensitive to that."}, "notes": ["Charges from +2 to −2 were calculated, in a supercell of 56 atoms whose images lie 10.2 Å apart. There, at one mean-value k-point, away from Γ, VASP relaxed 16 defect structures with PBEsol, and then, with r²SCAN, the best at each charge that the defect held. A relaxation stops, often at its first step in the second functional, once it is predicted to gain under 4 meV more in the first or 8 meV in the second, and that gain is counted. One that runs out of steps may have up to 50 meV left. The size correction (after Kumagai and Oba) uses a static permittivity of 17.2 to 18.2 by axis.", "The remaining notes are on the crystal's structure and ground state.", "In a wide-gap oxide of Ti, V, Nb, Ta, Mo or W, the gap in r²SCAN is typically 0 to 15% below the measured edge of absorption, by our tests."], "structure": {"cell": {"a": 10.158, "c": 13.996}, "sites": [["Ba", "18e", 0.3291, 0, 0.25], ["W", "12c", 0, 0, 0.145], ["O", "18e", 0.8549, 0, 0.25], ["O", "36f", -0.0014, 0.1604, 0.0897]], "relaxed_in": "r²SCAN", "starting_structure": "a measured one from the Crystallography Open Database"}, "values": {"host_band_gap_eV": 5.01, "stable_charges": [2, 1, 0, -2], "further_charges_may_be_stable": true, "transition_levels": [{"charges": "+2/+1", "above_valence_band_eV": 0.51, "below_conduction_band_eV": 4.5}, {"charges": "+1/0", "above_valence_band_eV": 1.36, "below_conduction_band_eV": 3.64}, {"charges": "0/-2", "above_valence_band_eV": 3.02, "below_conduction_band_eV": 1.99}], "formation_energy_with_fermi_level_at_valence_band_top_eV": {"+2": 0.61, "+1": 1.12, "0": 2.49, "-1": 5.61, "-2": 8.54}, "formation_energy_with_fermi_level_in_mid_gap_eV": 2.49, "growth_for_these_energies": {"favours_the_defect": "most", "chemical_potentials_from_elements_at_0_K_eV": {"O": -1.1}, "in_equilibrium_with": ["O₂ gas at 1000 K and 1 bar"]}, "opposite_growth": {"chemical_potentials_from_elements_at_0_K_eV": {"O": -3.63}, "in_equilibrium_with": ["elemental W", "solid Ba₂WO₅ from the Materials Project"], "adds_to_formation_energy_eV": 2.54}, "unpaired_electrons": {"+2": 0, "+1": 1, "0": 0, "-2": 0}, "capture_of_a_carrier": {"charge_before": -2, "captures": "hole", "zero_phonon_line_eV": 2.93, "relaxation_energy_eV": 1.61, "mean_phonon_energy_meV": 33, "huang_rhys_factor": 48.4, "classical_barrier_to_nonradiative_capture_eV": 0.27, "emission_peak_if_radiative_eV": 1.32, "emission_width_at_300_K_eV": 0.72}}, "ground_state": {"method": "r²SCAN", "program": "our DFT code", "energy_above_hull_meV_per_atom": 0, "magnetic_order": "none"}, "notes_on_the_results": {"notes": ["Aligned by the mean electrostatic potential, HSE06's valence-band top lies 0.76 eV below r²SCAN's, and its conduction-band bottom 0.43 eV above r²SCAN's, whose gap is 3.82 eV with the supercell's settings. These values leave out spin–orbit coupling, which narrows the ground state's gap by 0.05 eV. Unless it is said below, a deep level stays put while those edges move, so its depth changes by that edge's shift.", "The formation energies and levels are from single points in our DFT code with r²SCAN, at the same k-point, on the structures that VASP relaxed: the perfect cell's and the defect's at charges of +2, +1, 0, −1 and −2. The elements' energies are our DFT code's too, as the chemical potentials are. The structures, the spins, the orbitals that decide which states count and the relaxation that follows a capture are VASP's. So are r²SCAN's own gap and band edges above, and the energy by which the perfect crystal traps a carrier, which therefore compares only roughly with the energies here.", "The level (0/−2) takes more than one electron at once, but there the charge −1 lies 0.09 eV higher, so near that a negative U isn't shown.", "At a charge of −2, it has 1 W at 1.85 Å and 1 Ba at 2.44 Å. At a charge of 0, it has 1 O at 1.43 Å, and one O atom has moved 0.8 Å away from it. At a charge of +1, with one unpaired electron and 77% of the atoms' spin on two O, it has 1 O at 1.32 Å, and one O atom has moved 0.8 Å away from it. At a charge of +2, it has 2 O at 1.48 Å.", "From its element at 0 K, whatever else that would form, it costs 1.10 eV less.", "At a charge of −2 the defect can capture a hole from the valence-band top, which frees 2.93 eV. The atoms then move, and give 1.61 eV to phonons, so the emission peaks at 1.32 eV. Of that relaxation, 0.39 eV is the correction for the cell's size, mostly for the ions' polarisation beyond it. The motion and its forces are only those within the cell. By the forces that set off that motion, the phonons' mean energy is 33 meV, and so the Huang–Rhys factor is 48. That makes the band 0.55 eV wide at half its height in the cold, and 0.72 eV at 300 K. The two states' parabolas cross 0.27 eV up, which is the classical barrier to capture without light. Any error in HSE06's gap passes into these energies. This capture is at the level (−1/−2), 2.93 eV above the valence-band top and 2.08 eV below the conduction-band bottom. That isn't among the levels above, since the state at a charge of −1 misses being stable by 0.09 eV where it comes nearest. In that state, with one unpaired electron and 86% of the atoms' spin on two O, it has 1 W at 1.91 Å, 1 O at 1.98 Å and 2 Ba at 2.54 to 2.82 Å, and one O atom has moved 0.8 Å away from it. Stiff modes rule the phonons' mean energy, so the Huang–Rhys factor is a lower bound. The hole is taken from its band's edge, though by this method it first traps itself in this crystal, by 0.82 eV, which would lower the zero-phonon line by as much. In our tests in GaN, this method's emission peaks were 0.15 to 0.9 eV too low.", "O₂ is taken as no richer than at 1000 K and 1 bar, and all else is at 0 K. With the Fermi level less than 0.74 eV below the conduction-band bottom its energy is below zero, so it would form until it had pushed the Fermi level back.", "The level (+2/+1) lies inside r²SCAN's own valence band, and would leave the gap if it moved with that edge to HSE06's. By this method, the last hole at a charge of +2 is bound hardly more deeply, if at all, than one that traps itself in the perfect crystal, which gains 0.82 eV with its self-interaction avoided. So it may belong or pass to the host, and that charge may not be stable. Each charge's spin was chosen in PBEsol, at a k-point that splits degenerate levels, so a higher one may be the true one. Only its likeliest places were calculated, so a lower one may have been missed. Only the nearest neighbours are listed, so longer bonds may be left out. In such a compound of W, HSE06's gap may be too wide as well as too narrow, and the levels' depths err with it. The edges' error also passes into the formation energies of charged states, and of those with a shallow or localised carrier."]}, "run_times": {"this_property": ["Our DFT code, HSE06 single point with band energies (28 atoms, 3×3×3 k-mesh, bands at 2 k-points): 1.7 min on 16 vCPUs (AMD EPYC).", "Our DFT code, r²SCAN single point with band energies (28 atoms, 54 k-points, bands at 4 k-points): 16 s on 4 vCPUs (AMD EPYC).", "Our DFT code, r²SCAN DFPT Γ-point phonons, permittivity and Born charges with their ground state (28 atoms, 3×3×3 k-mesh, further k-points of its own for the field's response): 56 s on 16 vCPUs (AMD EPYC).", "pydefect, finite-size charge corrections, 18 runs: 2 to 4 s each on 4 vCPUs (AMD EPYC), summing to 41 s.", "Our DFT code, r²SCAN single point, 6 runs (1 k-point): from 13 s (57 atoms, charged cell) to 21 s (57 atoms, spin-polarised, charged cell) on 4 vCPUs (Intel Xeon), summing to 1.7 min.", "Its runs, timed or not, include those on the perfect crystal, and any on an element, but not those behind its hull of competing phases."]}}